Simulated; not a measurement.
{"formula": "LiTlPb2Cl6", "space_group": "R3", "property": "band gap", "method": {"name": "HSE06, without phonons or spin–orbit coupling, but for the values that name the coupling", "program": "dft", "known_error": "In our tests on 56 compounds of Tl, Pb or Bi, HSE06 without spin–orbit coupling missed the measured gap by 0.5 eV on average, and was usually too wide."}, "notes": ["The change that spin–orbit coupling makes to the gap is from HSE06 made self-consistent with it.", "If this is a halide perovskite, its gap with the coupling is far too narrow: in our tests by 0.5 eV with germanium, and in static cubic cells by 1.1 to 2.1 with tin and 1.5 with lead."], "structure": {"cell": {"a": 7.248, "c": 19.211}, "sites": [["Li", "3a", 0, 0, 0], ["Tl", "3a", 0, 0, 0.4809], ["Pb", "3a", 0, 0, 0.1998], ["Pb", "3a", 0, 0, 0.6842], ["Cl", "9b", 0.0342, 0.3479, 0.5983], ["Cl", "9b", 0.0779, 0.7072, 0.7586]], "relaxed_in": "r²SCAN+rVV10", "starting_structure": "a calculated one from the Alexandria database"}, "values": {"band_gap_eV": 4.12, "gap_type": "direct", "valence_top_at": "Γ", "conduction_bottom_at": "Γ", "least_direct_gap_eV": 4.12, "band_gap_with_spin_orbit_eV": 3.18, "gap_type_with_spin_orbit": "indirect", "least_direct_gap_with_spin_orbit_eV": 3.25}, "ground_state": {"method": "r²SCAN+rVV10", "program": "dft", "energy_above_hull_meV_per_atom": 90, "band_gap_eV": 3.63, "band_gap_with_spin_orbit_eV": 2.71, "magnetic_order": "none"}, "run_times": {"this_property": ["HSE06 single point with band energies, 2 runs (10 atoms): 10 s (16 k-points, bands at 1 k-point) and 33 s (25 k-points, bands at 4 k-points) on 16 vCPUs.", "HSE06+SOC single point with band energies (10 atoms, 16 k-points, bands at 1 k-point): 2.3 min on 16 vCPUs (Intel Xeon).", "Together these used 49 vCPU-minutes."]}}